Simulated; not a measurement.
{"material": "amorphous SiO₂/largely crystalline HfO₂ with an oxide layer of 50% Na and 50% Tc, at 10.9×10¹⁴ cations/cm²", "family": "thinner and thicker dipole layers between amorphous silica and largely crystalline hafnia", "design": {"dopant": "Na", "codopant": "Tc", "share": 50, "cations": 12}, "added_cations_1e14_per_cm2": {"Na": 5.44, "Tc": 5.44}, "method": "Learned potentials made this structure. NEP89 quenched the two films, and PET-MAD relaxed them, and then, with every mass set to 25 u, melted the middle of the stack at 5000 K, held it at 3200 K for 4.5 ps, cooled it to 1400 K in 9 ps and then to 100 K, and relaxed it. r²SCAN at 500 eV (PAW, Γ point, dipole correction) then relaxed it for up to 12 steps, towards 0.12 eV/Å. Atoms tagged 0 stayed where the potentials put them, and those tagged 2 moved as one body. The undoped stacks' and crystalline oxides' values were calculated beforehand in the DFT code, with the same PAW files. A threshold shift is the vacuum step of a blank, which is the same stack with a layer of HfO₂, less this stack's. In trials with Tc alone, at eight cations a cell, no chain of bonds joined the silica to the hafnia in 8 of 11 cells. The shift of such a cell is that of two separate faces with the oxide between them, and not of a bonded gate stack. The blank's layer has as many cations as this one. What HSE06 adds to the blank is taken from a blank with eight. No cell was tested for whether bonds still join the silica to the hafnia.", "check_against_measurements": {"summary": "At these doses this method failed its check, on La, Al and Y. With 4 cations their shifts from the blank were 0.165 V off (root mean square), where predicting no shift gives 0.166, and with 12 they were 0.37 V off, against 0.29. From the stack with no layer, which wasn't the check's zero, they were 0.05 and 0.20 V off. At both doses the three came out in the measured order, and differences between them were 0.04 and 0.31 V off, against 0.26 and 0.47 for predicting none. The measured values were interpolated or scaled from other doses. The other elements, and the gap, thickness and energy, are unchecked.", "properties": {}}, "limits": "There is no silicon channel, gate metal or fixed charge, and the layer was put at the interface by hand. The potentials have no explicit long-range electrostatics. PET-MAD's energies favour large dipoles more than r²SCAN's do, so it probably exaggerates differences between layers. The slab's free faces can set its gap. The melt's height is fixed by an assumed volume for each oxide, which the added thickness mostly repeats.", "zero_of_the_shifts": "The blank only adds HfO₂ to HfO₂, which should shift nothing, yet its vacuum step lies 0.41 ± 0.05 V from that of the stack with no layer, for an unknown cause. So the zero of these shifts is unsure by about that much, and those from the blank were mostly more negative than the measured ones.", "failed": "Only 91 of the 128 cells gave a value, which is too few for a fair mean. Left out: 37 because the gap was under 0.2 eV.", "run_times": ["melt and quench of 2 cells with the learned potential PET-MAD, 64 runs (180 atoms): 3,535 to 6,091 s each on 4 vCPUs (AMD EPYC).", "r²SCAN relaxation, 128 runs (180 atoms): 208 to 1,401 s each on 16 vCPUs (AMD EPYC, Intel Xeon).", "HSE06 single point (180 atoms): 2,008 s on 16 vCPUs (AMD EPYC)."]}